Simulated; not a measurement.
{"material": "amorphous Sn₆₃Zn₂₆In₁₁ oxide", "nominal_atomic_percent": {"In": 4.1, "O": 62.76, "Sn": 23.46, "Zn": 9.68}, "how_its_cells_were_made": "The learned potential PET-MAD-S 1.6 cooled 6 melts of about 100 atoms (starting temperature 3300 to 3900 K) at 73 to 85 K/ps, with its pressure corrected to DFT's, to 45% of their starting temperature, and then to 300 K in a few ps. VASP, in r²SCAN+rVV10 without spin, then relaxed each glass's atoms and volume at 0 K. Springs kept the hot anions from pairing. So fast a quench leaves more disorder than a real glass has, and the composition may really crystallise or unmix.", "cell": "Number 6 of 6. One cell's values scatter about the glass's.", "atoms_in_the_cell": {"In": 4, "O": 61, "Sn": 23, "Zn": 9}, "structure": {"method": "A learned potential's quench, last relaxed in r²SCAN+rVV10 by our DFT code.", "cubic_cell_side_angstrom": 10.687, "positions_angstrom": {"In": [[0.96, 5.59, 6.78], [0.48, 0.54, 10.0], [1.15, 8.13, 0.71], [3.04, 3.15, 9.07]], "O": [[3.45, 8.43, 8.33], [4.91, 6.37, 7.5], [10.18, 10.31, 5.49], [8.32, 3.35, 9.34], [3.73, 1.08, 8.81], [8.72, 6.97, 2.79], [8.1, 8.47, 4.75], [8.64, 2.15, 1.35], [0.72, 8.32, 4.4], [1.79, 1.46, 5.3], [1.13, 3.57, 6.31], [9.92, 7.46, 10.53], [6.75, 0.87, 8.88], [3.82, 2.9, 6.84], [2.61, 5.11, 8.19], [1.77, 9.66, 10.2], [0.64, 7.65, 7.33], [10.05, 5.08, 8.13], [2.99, 3.35, 0.49], [0.97, 2.45, 8.95], [10.14, 1.6, 3.75], [9.13, 0.12, 9.75], [5.13, 5.96, 10.34], [7.65, 10.68, 3.48], [8.75, 3.89, 5.35], [4.66, 8.74, 0.21], [6.91, 2.4, 3.98], [4.89, 10.01, 3.84], [7.66, 5.8, 0.46], [1.54, 3.35, 2.9], [3.78, 2.26, 3.71], [2.21, 6.53, 10.52], [5.19, 0.64, 5.98], [5.89, 8.77, 6.49], [9.08, 4.38, 2.74], [2.33, 0.16, 3.15], [8.71, 8.17, 7.52], [5.16, 3.68, 8.81], [7.75, 0.42, 6.18], [0.88, 1.48, 1.13], [6.24, 3.13, 0.63], [6.63, 5.1, 3.12], [0.57, 0.02, 7.93], [5.59, 7.65, 2.45], [3.36, 5.67, 2.65], [6.64, 3.08, 6.79], [10.3, 9.59, 2.2], [9.45, 2.07, 7.0], [0.71, 6.45, 2.07], [3.99, 0.45, 1.13], [2.53, 8.41, 2.26], [1.68, 5.47, 4.85], [10.63, 4.32, 0.63], [7.57, 8.92, 1.02], [3.79, 7.41, 4.66], [6.65, 6.09, 5.55], [7.3, 5.42, 8.12], [4.32, 4.62, 4.98], [2.74, 9.73, 5.97], [6.9, 7.98, 9.32], [9.7, 6.32, 5.58]], "Sn": [[3.58, 6.62, 9.12], [9.92, 8.31, 5.85], [6.61, 4.53, 9.92], [8.48, 9.0, 2.77], [5.15, 4.49, 6.78], [5.35, 1.63, 7.71], [0.56, 10.37, 3.82], [8.52, 1.76, 4.93], [2.51, 3.56, 4.76], [8.28, 5.64, 4.36], [6.24, 7.47, 0.49], [5.0, 6.11, 3.74], [3.53, 0.5, 4.87], [2.81, 1.89, 1.89], [7.23, 3.31, 2.31], [10.41, 2.82, 2.11], [4.24, 9.35, 2.08], [9.57, 5.95, 1.29], [0.76, 1.73, 6.98], [2.04, 6.98, 3.62], [6.57, 9.97, 5.06], [8.47, 3.92, 7.35], [6.84, 7.29, 7.39]], "Zn": [[2.28, 5.06, 1.15], [7.73, 1.62, 10.38], [8.48, 0.46, 7.93], [9.92, 7.02, 8.65], [1.81, 9.28, 7.68], [4.0, 8.3, 6.36], [3.74, 10.15, 9.86], [8.42, 9.04, 9.94], [10.37, 3.78, 9.55]]}}, "density": {"method": "The volume that VASP's r²SCAN+rVV10 gave after the learned potential's quench.", "known_error": "It was 4% from the measured density (root mean square) in 45 oxide glasses and dense films.", "g_per_cm3": 6.47}, "thermal_conductivity": {"method": "Calculated by the harmonic theory of Allen and Feldman, in r²SCAN+rVV10 without spin, by our plane-wave PAW DFT code. That relaxed the cell's atoms again at its volume, to 0.003 eV/Å, and found its force constants by perturbation theory, at 500 eV and Γ. They were interpolated to 4×4×4 wavevectors, with the long-ranged forces of the Born charges. A mode's diffusivity sums its couplings to the others by the heat flux, and we gave that sum's delta function a Gaussian's standard deviation of 1.1 meV, which is four spacings of the lower half of the modes. The modes have Bose–Einstein statistics, and the structure is frozen at every temperature. Anharmonicity, the long free paths of sound waves, any electrons' heat and a film's interfaces are left out.", "known_error": "It usually reads low, and it failed its check on films. For about 55 bulk oxide glasses at room temperature, it gave a median 0.8 of the measured value, and 0.65 to 1.1 for eight in ten. About a quarter of those were measured as diffusivities, which we multiplied by our own heat capacities. For 19 oxide and nitride films the median was 0.8 too, but that range was 0.5 to 1.6, and it predicted the changes between one laboratory's films no better than assuming none. In–Zn and In–Ga–Zn oxides read 0.45 to 0.75, and no oxide of Hf or Zr could be checked. Other temperatures are nearly unchecked, and the cold values can be much lower still, as Si₃N₄'s was at 100 K.", "cautions": ["Some of these results are doubtful; see the notes after them."], "at_300_k_w_per_m_k": 0.785, "along_x_y_and_z_at_300_k_w_per_m_k": [0.747, 0.776, 0.832], "by_temperature_w_per_m_k": {"100 K": 0.438, "150 K": 0.576, "200 K": 0.672, "250 K": 0.738, "300 K": 0.785, "400 K": 0.842, "500 K": 0.874, "600 K": 0.892}, "notes_on_the_results": {"cautions": ["In this cell, the Bragg reflections are near or over our limit for a glass, so there may be some crystalline order.", "In this cell, some interpolated modes away from Γ are imaginary, and are left out."]}}, "dielectric_response": {"method": "Perturbation theory in r²SCAN+rVV10 by our DFT code, on a shifted 2×2×2 mesh, with the ions' part from the harmonic modes at Γ. One soft mode can dominate that part in a cell.", "known_error": "These weren't themselves checked against measurements. In 356 oxide cells both constants were a median 2% above those of a method in VASP, whose static constant erred by about 25% against measured oxides. That one was 1.6 to 1.8 times too high for five of nine films with much La or Zr, and only 0.4 to 0.6 of the four highest measured constants, those of Nb₂O₅, SrTa₂O₆, LaLuO₃ and a bismuth borate.", "electronic_dielectric_constant": 4.29, "static_dielectric_constant": 15.1, "mean_born_charges_e": {"In": 3.31, "O": -2.07, "Sn": 4.05, "Zn": 2.23}}, "run_times": ["r²SCAN+rVV10 relaxation, perturbation theory with a field and Allen–Feldman sums in our DFT code (97 atoms): 530 s on 16 vCPUs (AMD EPYC)."]}